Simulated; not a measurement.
{"formula": "V6MoRu5", "space_group": "Cmmm", "property": "Bader charges", "method": {"name": "r²SCAN, with Bader's analysis of the density", "program": "our DFT code", "known_error": "In our tests on over 100 crystals, our DFT code's and VASP's mean charges of an element differed by 0.01 e in the median, and by about 0.3 e at most, in perchlorates, where our DFT code's match a calculation with all the electrons."}, "notes": ["Sites are numbered by element in the order of the structure's list, and are given only where an element's atoms differ by 0.05 e or more.", "A Bader charge is not an oxidation state: in a salt it's usually smaller, and in an alloy it also counts how the atoms share the space.", "Our own script averages the atoms' charges, and gives any maximum of the density on a bond between two like atoms of a non-metal or metalloid to those atoms.", "Electrons between the atoms, as in an electride, count as an atom's unless the density has a maximum there.", "The remaining notes are on the crystal's structure and ground state.", "r²SCAN can give a metal moments that are too large, or that the real one lacks, and can choose the wrong order."], "structure": {"cell": {"a": 4.241, "b": 12.755, "c": 6.004}, "sites": [["V", "4k", 0, 0, 0.2483], ["V", "8n", 0, 0.3354, 0.2488], ["Mo", "2b", 0.5, 0, 0], ["Ru", "2c", 0.5, 0, 0.5], ["Ru", "4i", 0, 0.1696, 0], ["Ru", "4j", 0, 0.1682, 0.5]], "relaxed_in": "r²SCAN", "starting_structure": "a calculated one from the Alexandria database"}, "values": {"mean_charges_e": {"V": 1.05, "Mo": -0.42, "Ru": -1.17}, "charges_of_unlike_sites_e": {"V1": 1.01, "V2": 1.07, "Ru1": -1.23, "Ru2": -1.22, "Ru3": -1.1}, "mean_basin_volumes_Å3": {"V": 9.5, "Mo": 16.3, "Ru": 17.8}}, "ground_state": {"method": "r²SCAN", "program": "our DFT code", "energy_above_hull_meV_per_atom": 7, "magnetic_order": "ferromagnetic"}, "run_times": {"this_property": ["Our DFT code, r²SCAN single point with Bader charges (12 atoms, 576 k-points, spin-polarised): 71 s on 16 vCPUs (Intel Xeon)."]}}